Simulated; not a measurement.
{"formula": "RbGeSbO5", "space_group": "Pna2_1", "property": "orbital make-up of the electronic states", "method": {"name": "r²SCAN, with Löwdin's projections of the states", "program": "our DFT code", "known_error": "In our tests on 61 crystals, our DFT code and VASP agreed within 0.05 eV on a centre and 1 point on a share nine times in ten, but another choice of orbitals often changes a share by 10 to 60% of itself, and typically moves a centre by 0.1 eV, or by 0.3 for an early metal's d and 0.7 for a metal's p."}, "notes": ["Our DFT code projects the states on free atoms' orbitals, made orthogonal by Löwdin's method, and our own script averages over energy, so counts and shares are approximate.", "A shell's centre is the mean energy of the middle 80% of its filled states, over all its element's atoms, and its marks are the means around their 10% and 90% points. Its count includes its share of the bonds, so a formally empty shell has one too.", "What a shell has below the lowest energy that is counted, as in the 2s bands of N, O and F, is left out, so its count can be short.", "Energies are from the valence-band top, and states are counted down to −12 eV, or −17 for Rb 4p, Ge 4s and Sb 5s. A shell may have gaps between its marks, so its centre is a mean and needn't be a level. Weight in a distant band can pull a mark far out, and the centre too.", "The shares of the highest filled and the lowest empty state are means over any states that are degenerate with them. Those within 0.3 eV can differ, since a flatter band nearby can outweigh that state.", "The rest of the states lies in shells that aren't named, such as most elements' outer s, or in no orbital, as between the atoms. At the lowest empty state it is so large that the named shells are a poor description. Most metals' empty p shells aren't projected on, so their neighbours' counts and shares take in part of that weight.", "These states are calculated without spin–orbit coupling, which would split Rb 4p and Sb 5p.", "The remaining notes are on the crystal's structure and ground state.", "The gap in r²SCAN is typically 20 to 30% too narrow, by our tests."], "values": {"filled_shells": {"Rb 4p": {"electrons_per_atom": 6.0, "centre_eV": -8.03, "lower_mark_eV": -8.2, "upper_mark_eV": -7.7}, "Ge 4s": {"electrons_per_atom": 0.5, "centre_eV": -7.01, "lower_mark_eV": -8.8, "upper_mark_eV": -4.4}, "Ge 4p": {"electrons_per_atom": 1.0, "centre_eV": -3.73, "lower_mark_eV": -6.2, "upper_mark_eV": -1.8}, "Sb 5s": {"electrons_per_atom": 0.7, "centre_eV": -8.02, "lower_mark_eV": -8.9, "upper_mark_eV": -4.8}, "Sb 5p": {"electrons_per_atom": 1.1, "centre_eV": -4.5, "lower_mark_eV": -6.9, "upper_mark_eV": -2.3}, "O 2p": {"electrons_per_atom": 5.1, "centre_eV": -1.96, "lower_mark_eV": -5.8, "upper_mark_eV": -0.4}}, "shares_within_0.3_eV_of_the_valence_band_top_percent": {"O 2p": 98, "the rest": 2}, "shares_within_0.3_eV_of_the_conduction_band_bottom_percent": {"Sb 5s": 26, "O 2p": 24, "Ge 4s": 10, "Ge 4p": 1, "the rest": 39}, "shares_of_the_highest_filled_state_percent": {"O 2p": 98, "the rest": 1}, "shares_of_the_lowest_empty_state_percent": {"Sb 5s": 25, "O 2p": 22, "Ge 4s": 10, "the rest": 43}}, "structure": {"cell": {"a": 13.428, "b": 6.727, "c": 10.818}, "sites": [["Rb", "4a", 0.1102, 0.1962, 0], ["Rb", "4a", 0.1139, 0.7774, 0.2443], ["Ge", "4a", 0.0006, 0.3198, 0.3159], ["Ge", "4a", 0.1807, 0.0087, 0.5648], ["Sb", "4a", 0.119, 0.5053, 0.5638], ["Sb", "4a", 0.2465, 0.7556, 0.817], ["O", "4a", 0.0084, 0.5394, 0.6803], ["O", "4a", 0.014, 0.4918, 0.4351], ["O", "4a", 0.103, 0.8346, 0.8353], ["O", "4a", 0.1045, 0.213, 0.5971], ["O", "4a", 0.1095, 0.8001, 0.5258], ["O", "4a", 0.109, 0.1772, 0.2994], ["O", "4a", 0.2211, 0.5475, 0.6907], ["O", "4a", 0.2224, 0.4662, 0.4381], ["O", "4a", 0.233, 0.5513, 0.945], ["O", "4a", 0.2372, 0.4567, 0.1869]], "relaxed_in": "r²SCAN", "starting_structure": "a measured one from the Crystallography Open Database"}, "ground_state": {"method": "r²SCAN", "program": "our DFT code", "energy_above_hull_meV_per_atom": 0, "magnetic_order": "none"}, "notes_on_the_results": {"notes": ["The highest energy at which Rb 4p holds most of the states is −7.83 eV, with no empty range between that and the next filled states."]}, "run_times": {"this_property": ["Our DFT code, r²SCAN single point with density of states (64 atoms, 36 k-points, 225-point k-mesh for the density of states): 16 min on 16 vCPUs (Intel Xeon)."]}}